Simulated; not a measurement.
{"material": "amorphous Si₅₆H₄₄ at 2.072 g/cm³", "family": "covalent amorphous films", "design": {"base": "Si", "second": "H", "second_percent": 44, "third": null, "third_percent": 0, "fourth": null, "fourth_percent": 0, "packing": 100}, "nominal_atomic_percent": {"H": 44.0, "Si": 56.0}, "method": "One cell of this glass, which learned potentials quenched from the melt and DFT then relaxed. One cell's values scatter about the glass's. Springs hindered gas molecules from forming while it was hot, and where there is Si they also hinder any O from bonding to C or H. The density is an input. So fast a quench leaves far more dangling bonds than a real film has, and the composition may really crystallise or unmix. VASP then calculated the cells in r²SCAN+rVV10 at one k-point, without spin. A cell counts as relaxed if no force is over 0.15 eV/Å. A learned potential proposes how the ions follow a strain or a field, and directions in which it slides are pinned. That can leave one cell's modulus a fifth too high. The moduli are Voigt's averages, an upper bound. Neighbours are counted within 0.4 Å of the sum of their covalent radii but not across four-membered rings, and their means are over the atoms other than hydrogen. The mean bond length averages each kind of bond's median, and leaves out bonds to hydrogen. The formation energy is from the elements' crystals and molecules, whose runs had their own cutoff and k-meshes, with no correction. The electrons' responses are plain r²SCAN's. The spectrum is of independent electrons on a finer mesh, with the empty bands raised by HSE06's shift. The index is at 633 nm, from ε∞ in a finite field, with that spectrum's dispersion. A defect's absorption can pull a cell's index below √ε∞.", "check_against_measurements": {"summary": "Against measurements on deposited films, at their measured densities, this method's mean error, and its root-mean-square error in a change, were: Young's modulus 15% high and 31% (9 cases, and 4 with no value); index 31% high and 76% (10 cases, and 7 with no value); dielectric constant κ 4% low and 23% (13 cases, and 1 with no value). Over amorphous materials of all sorts, they were 1% high and 2% for 50 bond lengths, and 1% high and 13% for 53 coordination numbers. The index did no better than predicting no change. No formation energy or thermal conductivity was compared.", "properties": {"Young's modulus": {"bar": "missed, with an error in a change of 31%, against a bar of 22% and 143% for predicting no change", "least_change_taken_as_resolved": "37%"}, "dielectric constant κ": {"bar": "missed, with an error in a change of 23%, against a bar of 15% and 40% for predicting no change", "least_change_taken_as_resolved": "27%"}, "mean bond length": {"bar": "missed, with an error in a change of 2.7% among films, against a bar of 2% and 22% for predicting no change", "least_change_taken_as_resolved": "4%"}, "mean coordination number": {"bar": "missed, with an error in a change of 13% (15% among films), against a bar of 10% and 69% for predicting no change", "least_change_taken_as_resolved": "17%"}}, "failed": {"refractive index": "an error in a change of 76%, against a bar of 3.5% and 18% for predicting no change"}}, "atoms_in_the_cell": {"H": 64, "Si": 81}, "density_g_per_cm3": 2.072, "youngs_modulus_gpa": 76.252, "mean_coordination": 4.0, "mean_bond_length_angstrom": 2.309, "formation_energy_ev_per_atom": 0.2, "pressure_gpa": 6.221, "static_dielectric_constant": 12.222, "refractive_index": 3.233, "bulk_modulus_gpa": 59.024, "shear_modulus_gpa": 29.677, "electronic_dielectric_constant": 9.752, "hse06_gap_between_levels_at_gamma_ev": 0.627, "failures": [], "structure_from_the_learned_potential": {"cubic_cell_side_angstrom": 12.331, "positions_angstrom": {"H": [[8.719, 1.984, 12.145], [7.075, 10.277, 5.694], [11.636, 11.285, 4.178], [5.755, 12.09, 8.382], [2.07, 11.503, 0.511], [7.682, 2.005, 2.474], [10.936, 7.966, 0.977], [6.688, 1.855, 9.729], [6.554, 4.974, 10.433], [9.215, 2.197, 4.054], [0.003, 11.34, 10.112], [4.63, 11.653, 6.362], [10.719, 10.787, 11.954], [12.147, 2.341, 11.456], [9.816, 8.401, 5.341], [4.703, 8.249, 5.274], [9.61, 6.621, 3.01], [1.581, 6.663, 3.064], [9.218, 5.163, 10.606], [7.666, 4.65, 8.523], [3.675, 8.224, 2.109], [4.937, 4.372, 3.273], [10.22, 10.183, 9.12], [2.611, 3.161, 3.457], [4.41, 2.376, 4.711], [1.98, 2.101, 5.258], [1.92, 8.281, 3.126], [11.949, 7.29, 10.248], [11.275, 6.339, 6.387], [11.905, 5.993, 1.462], [1.089, 10.493, 3.335], [4.776, 10.173, 1.111], [6.661, 0.059, 6.272], [6.965, 2.972, 11.636], [2.875, 11.391, 3.068], [8.247, 7.173, 5.998], [11.635, 1.499, 1.303], [10.401, 8.798, 3.199], [3.508, 9.583, 0.406], [8.959, 3.388, 0.594], [3.377, 11.949, 11.493], [9.313, 0.37, 6.475], [5.382, 10.949, 4.662], [11.78, 6.203, 3.979], [5.169, 3.404, 10.033], [1.563, 7.048, 1.072], [10.608, 8.915, 10.796], [10.093, 3.071, 10.857], [3.437, 9.659, 4.206], [3.64, 0.412, 1.28], [1.547, 2.824, 1.512], [8.854, 9.349, 1.614], [0.876, 4.511, 2.835], [9.315, 10.871, 4.821], [7.989, 11.176, 7.694], [6.255, 3.622, 1.679], [5.012, 4.088, 5.411], [10.274, 11.967, 10.231], [7.755, 6.947, 9.278], [2.847, 0.275, 5.391], [11.979, 9.163, 4.832], [7.763, 1.151, 7.749], [12.179, 9.406, 10.82], [4.68, 0.832, 9.996]], "Si": [[2.534, 3.152, 11.508], [6.077, 0.56, 0.498], [8.316, 11.421, 3.869], [8.319, 0.59, 0.068], [0.769, 4.738, 11.334], [0.366, 8.897, 7.76], [4.204, 4.478, 0.124], [4.825, 7.331, 2.359], [2.049, 5.285, 3.295], [11.338, 5.116, 0.415], [0.359, 0.412, 1.275], [11.263, 8.969, 2.011], [10.81, 10.197, 7.764], [9.506, 6.167, 11.673], [9.435, 8.117, 10.387], [2.987, 5.447, 9.056], [9.75, 6.986, 8.369], [8.855, 5.392, 2.639], [1.858, 11.693, 6.03], [5.067, 1.357, 3.864], [7.772, 4.644, 4.462], [6.993, 0.659, 4.962], [5.602, 10.034, 10.305], [2.225, 5.201, 5.606], [7.559, 9.92, 7.044], [5.74, 5.783, 7.353], [9.439, 8.63, 6.758], [7.689, 5.789, 0.716], [2.361, 11.697, 8.337], [6.281, 7.091, 9.169], [9.416, 4.091, 6.051], [5.24, 7.86, 11.096], [10.685, 0.02, 6.916], [2.26, 2.993, 6.397], [6.392, 7.633, 0.729], [3.563, 6.335, 11.144], [5.707, 3.61, 6.643], [0.984, 1.424, 11.632], [2.631, 9.604, 5.444], [7.007, 6.493, 5.545], [9.999, 3.701, 1.598], [11.622, 3.745, 5.619], [7.654, 9.53, 0.756], [6.423, 4.334, 11.776], [6.341, 10.219, 3.789], [3.678, 8.696, 7.307], [1.527, 6.888, 11.921], [7.627, 2.717, 5.722], [4.105, 5.151, 2.33], [1.133, 9.309, 2.453], [0.716, 4.968, 9.037], [6.256, 2.212, 2.103], [2.105, 10.02, 0.491], [7.975, 1.354, 9.2], [0.331, 3.206, 7.588], [9.4, 12.272, 2.009], [8.808, 11.898, 10.425], [12.131, 12.29, 5.155], [2.24, 9.473, 8.934], [11.976, 6.972, 8.797], [0.011, 6.071, 5.352], [9.126, 4.726, 8.246], [5.803, 8.006, 4.301], [0.694, 8.382, 5.546], [3.566, 6.413, 7.044], [4.777, 12.145, 11.064], [4.094, 2.262, 7.54], [5.761, 9.14, 8.184], [11.482, 1.493, 8.504], [1.251, 8.989, 10.992], [4.49, 0.015, 7.662], [3.296, 0.423, 2.724], [5.985, 10.864, 1.609], [12.155, 2.03, 4.142], [10.206, 1.883, 2.966], [9.79, 2.794, 9.434], [7.882, 9.815, 10.807], [0.697, 0.253, 9.687], [3.77, 3.316, 9.532], [1.706, 2.106, 2.813], [11.088, 11.052, 1.039]]}}, "structure_relaxed_by_dft": {"cubic_cell_side_angstrom": 12.331, "positions_angstrom": {"H": [[8.771, 1.996, 12.19], [7.183, 10.346, 5.702], [11.589, 11.289, 4.136], [5.724, 12.064, 8.365], [2.206, 11.503, 0.467], [7.729, 1.997, 2.475], [10.949, 7.998, 0.901], [6.705, 1.929, 9.734], [6.598, 4.941, 10.441], [9.289, 2.201, 4.084], [0.001, 11.306, 10.098], [4.578, 11.637, 6.337], [10.733, 10.835, 11.948], [12.159, 2.34, 11.396], [9.791, 8.366, 5.35], [4.724, 8.237, 5.278], [9.596, 6.661, 2.962], [1.493, 6.702, 3.1], [9.207, 5.133, 10.602], [7.649, 4.618, 8.504], [3.711, 8.306, 2.174], [4.916, 4.408, 3.276], [10.221, 10.215, 9.127], [2.634, 3.238, 3.469], [4.457, 2.402, 4.736], [1.947, 2.014, 5.29], [1.963, 8.316, 3.089], [11.907, 7.249, 10.279], [11.242, 6.213, 6.426], [11.868, 6.02, 1.497], [1.084, 10.514, 3.306], [4.734, 10.238, 1.071], [6.649, 0.06, 6.319], [6.985, 2.943, 11.689], [2.941, 11.376, 3.09], [8.248, 7.101, 6.066], [11.487, 1.536, 1.223], [10.406, 8.778, 3.156], [3.506, 9.46, 0.352], [8.893, 3.444, 0.604], [3.383, 12.031, 11.409], [9.29, 0.335, 6.492], [5.355, 10.933, 4.675], [11.642, 6.076, 4.029], [5.178, 3.404, 10.028], [1.603, 7.082, 1.084], [10.599, 8.903, 10.847], [10.136, 3.064, 10.89], [3.42, 9.61, 4.191], [3.733, 0.465, 1.303], [1.607, 2.812, 1.491], [8.842, 9.387, 1.607], [0.875, 4.507, 2.725], [9.328, 10.849, 4.809], [8.01, 11.13, 7.814], [6.278, 3.639, 1.707], [5.005, 4.128, 5.407], [10.295, 12.029, 10.202], [7.733, 6.983, 9.248], [2.833, 0.182, 5.353], [11.927, 9.067, 4.791], [7.787, 1.175, 7.749], [12.159, 9.41, 10.781], [4.821, 0.902, 9.996]], "Si": [[2.524, 3.155, 11.515], [6.105, 0.572, 0.523], [8.305, 11.407, 3.883], [8.348, 0.6, 0.081], [0.762, 4.763, 11.366], [0.348, 8.867, 7.798], [4.209, 4.485, 0.116], [4.836, 7.368, 2.367], [2.011, 5.325, 3.222], [11.327, 5.127, 0.439], [0.276, 0.502, 1.318], [11.282, 8.968, 1.97], [10.802, 10.187, 7.766], [9.485, 6.14, 11.674], [9.417, 8.112, 10.424], [2.967, 5.433, 9.052], [9.696, 6.992, 8.397], [8.846, 5.416, 2.637], [1.818, 11.633, 6.002], [5.096, 1.37, 3.889], [7.797, 4.659, 4.468], [6.996, 0.638, 5.0], [5.6, 10.054, 10.286], [2.204, 5.136, 5.534], [7.563, 9.927, 7.062], [5.707, 5.767, 7.365], [9.424, 8.619, 6.769], [7.66, 5.79, 0.723], [2.325, 11.682, 8.31], [6.258, 7.115, 9.149], [9.427, 4.075, 6.079], [5.244, 7.88, 11.087], [10.681, 0.009, 6.899], [2.268, 2.95, 6.391], [6.392, 7.652, 0.725], [3.567, 6.352, 11.135], [5.722, 3.611, 6.623], [0.989, 1.413, 11.648], [2.626, 9.532, 5.435], [6.998, 6.487, 5.572], [9.965, 3.717, 1.59], [11.636, 3.63, 5.703], [7.647, 9.553, 0.74], [6.427, 4.31, 11.786], [6.324, 10.23, 3.783], [3.651, 8.647, 7.318], [1.535, 6.906, 11.934], [7.641, 2.715, 5.669], [4.094, 5.193, 2.316], [1.151, 9.329, 2.413], [0.699, 4.982, 9.071], [6.295, 2.224, 2.129], [2.143, 10.029, 0.462], [7.978, 1.387, 9.203], [0.381, 3.182, 7.665], [9.401, 12.263, 2.029], [8.833, 11.935, 10.429], [12.109, 12.286, 5.113], [2.238, 9.456, 8.941], [11.92, 6.956, 8.82], [12.3, 6.09, 5.371], [9.12, 4.734, 8.265], [5.839, 8.016, 4.311], [0.654, 8.37, 5.57], [3.52, 6.371, 7.024], [4.812, 12.194, 11.053], [4.122, 2.255, 7.54], [5.734, 9.149, 8.154], [11.476, 1.472, 8.518], [1.233, 8.997, 10.991], [4.458, 12.326, 7.644], [3.345, 0.417, 2.743], [5.965, 10.862, 1.599], [12.211, 2.024, 4.059], [10.223, 1.905, 2.94], [9.808, 2.812, 9.464], [7.89, 9.847, 10.788], [0.701, 0.233, 9.705], [3.774, 3.319, 9.531], [1.796, 2.126, 2.811], [11.097, 11.071, 1.043]]}}, "run_times": ["melt and quenches on learned NEPs in LAMMPS, and an anneal on PET-MAD-S 1.6, 6 runs (145 to 146 atoms): 4,647 to 8,149 s each on 4 vCPUs (AMD EPYC, Intel Xeon).", "r²SCAN+rVV10 relaxation in VASP, 6 runs (145 to 146 atoms): 324 to 763 s each on 16 vCPUs (AMD EPYC).", "r²SCAN response to a field in VASP, 4 runs (145 to 146 atoms): 741 to 1,362 s each on 16 vCPUs (AMD EPYC, Intel Xeon).", "r²SCAN+rVV10 force constants in VASP, 4 runs (145 to 146 atoms): 307 to 557 s each on 16 vCPUs (AMD EPYC, Intel Xeon).", "r²SCAN+rVV10 elastic constants in VASP, 6 runs (145 to 146 atoms): 432 to 845 s each on 16 vCPUs (AMD EPYC, Intel Xeon).", "HSE06 levels in VASP, 4 runs (145 to 146 atoms): 42 to 91 s each on 16 vCPUs (AMD EPYC, Intel Xeon).", "r²SCAN optical spectrum in VASP, 4 runs (145 to 146 atoms): 216 to 290 s each on 16 vCPUs (AMD EPYC, Intel Xeon)."]}